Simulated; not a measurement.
{"formula": "ZrSnSi2O7", "space_group": "C2", "property": "orbital make-up of the electronic states", "method": {"name": "r²SCAN, with Löwdin's projections of the states", "program": "our DFT code", "known_error": "In our tests on 61 crystals, our DFT code and VASP agreed within 0.05 eV on a centre and 1 point on a share nine times in ten, but another choice of orbitals often changes a share by 10 to 60% of itself, and typically moves a centre by 0.1 eV, or by 0.3 for an early metal's d and 0.7 for a metal's p."}, "notes": ["Our DFT code projects the states on free atoms' orbitals, made orthogonal by Löwdin's method, and our own script averages over energy, so counts and shares are approximate.", "A shell's centre is the mean energy of the middle 80% of its filled states, over all its element's atoms, and its marks are the means around their 10% and 90% points. Its count includes its share of the bonds, so a formally empty shell has one too.", "What a shell has below the lowest energy that is counted, as in the 2s bands of N, O and F, is left out, so its count can be short.", "Energies are from the valence-band top, and states are counted down to −12 eV, or −17 for Sn 5s. A shell may have gaps between its marks, so its centre is a mean and needn't be a level. Weight in a distant band can pull a mark far out, and the centre too.", "The shares of the highest filled and the lowest empty state are means over any states that are degenerate with them. Those within 0.3 eV can differ, since a flatter band nearby can outweigh that state.", "The rest of the states lies in shells that aren't named, such as most elements' outer s, or in no orbital, as between the atoms. Most metals' empty p shells aren't projected on, so their neighbours' counts and shares take in part of that weight.", "These states are calculated without spin–orbit coupling, which would split Sn 5p.", "The remaining notes are on the crystal's structure and ground state.", "The gap in r²SCAN is typically 20 to 30% too narrow, by our tests."], "structure": {"cell": {"a": 7.02, "b": 8.729, "c": 4.664, "beta": 100.35}, "sites": [["Zr", "2a", 0, 0, 0], ["Sn", "2a", 0, 0.3923, 0], ["Si", "4c", 0.2116, 0.6828, 0.4285], ["O", "2b", 0, 0.6304, 0.5], ["O", "4c", 0.1375, 0.1949, 0.2633], ["O", "4c", 0.1836, 0.8407, 0.2375], ["O", "4c", 0.2082, 0.0462, 0.7556]], "relaxed_in": "r²SCAN", "starting_structure": "a calculated one from the Open Quantum Materials Database"}, "values": {"filled_shells": {"Zr 4d": {"electrons_per_atom": 1.7, "centre_eV": -4.93, "lower_mark_eV": -7.2, "upper_mark_eV": -2.3}, "Sn 5s": {"electrons_per_atom": 1.8, "centre_eV": -3.44, "lower_mark_eV": -7.9, "upper_mark_eV": -0.2}, "Sn 5p": {"electrons_per_atom": 0.9, "centre_eV": -4.43, "lower_mark_eV": -6.5, "upper_mark_eV": -1.6}, "Si 3p": {"electrons_per_atom": 0.9, "centre_eV": -5.78, "lower_mark_eV": -7.8, "upper_mark_eV": -3.6}, "O 2p": {"electrons_per_atom": 5.1, "centre_eV": -4.1, "lower_mark_eV": -7.1, "upper_mark_eV": -2.1}}, "shares_within_0.3_eV_of_the_valence_band_top_percent": {"O 2p": 46, "Sn 5s": 42, "Sn 5p": 4, "Zr 4d": 4, "Si 3p": 1, "the rest": 4}, "shares_within_0.3_eV_of_the_conduction_band_bottom_percent": {"Zr 4d": 65, "Sn 5p": 16, "O 2p": 10, "Si 3p": 3, "the rest": 5}, "shares_of_the_highest_filled_state_percent": {"O 2p": 47, "Sn 5s": 39, "Zr 4d": 5, "Sn 5p": 3, "Si 3p": 1, "the rest": 5}, "shares_of_the_lowest_empty_state_percent": {"Sn 5p": 76, "O 2p": 11, "Si 3p": 3, "the rest": 10}}, "ground_state": {"method": "r²SCAN", "program": "our DFT code", "energy_above_hull_meV_per_atom": 100, "magnetic_order": "none"}, "run_times": {"this_property": ["Our DFT code, r²SCAN single point with density of states (11 atoms, 150 k-points, 1,200-point k-mesh for the density of states): 29 s on 16 vCPUs (AMD EPYC)."]}}